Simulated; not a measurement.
{"formula": "Ba3SrO4", "space_group": "Cmmm", "property": "doping limits", "method": {"name": "r²SCAN supercells of the charged native defects, at one k-point, corrected for their size, and set against HSE06's band edges", "program": "VASP 6.6.1, with our DFT code for the band edges and the permittivity, and pydefect 0.10.1 for the correction", "known_error": "Where two crystals' limits differed by 0.75 eV or more, the one with the lower value had reached the higher measured carrier density in 26 of 26 p-type pairs, mostly against three oxides, and 36 of 47 n-type ones, and in wide gaps the limits can be too hopeful by 0.7 eV or more."}, "notes": ["The limits are from vacancies of Ba, Sr and O; interstitial Ba, Sr and O; the antisites O on Ba, O on Sr, Ba on O and Sr on O. Net charges are in brackets, with any spin. With its electrons paired, each is taken at its usual charges, or, if it has none, at growing charges of both signs, up to one that is too great for it, and beyond 4 only as far as its ions' full charges lead. Unpaired electrons are tried where one of those states has a level for them. A listed state needn't be the defect's stable one anywhere in the gap, and at a high charge may include carriers that the host traps beside it. The supercell has 48 atoms, and its images lie 10.2 Å apart. There, at one mean-value k-point, away from Γ, VASP relaxed 78 defect structures with PBEsol, and then, with r²SCAN, each defect's best at each charge that it held. A relaxation stops, often at its first step in the second functional, once it is predicted to gain under 4 meV more in the first or 8 meV in the second, and that gain is counted. One that runs out of steps may have up to 50 meV left. The size correction (after Kumagai and Oba) uses a static permittivity of 49 to 64 by axis.", "A limit is the Fermi level at which the first of these native defects costs nothing, and says nothing of whether a dopant dissolves or is shallow.", "The remaining notes are on the crystal's structure and ground state.", "The gap in r²SCAN is typically 20 to 30% too narrow, by our tests."], "caution": "Some of these results are doubtful; see the notes after them.", "structure": {"cell": {"a": 7.719, "b": 10.903, "c": 3.853}, "sites": [["Ba", "2a", 0, 0, 0], ["Ba", "4f", 0.25, 0.25, 0.5], ["Sr", "2b", 0.5, 0, 0], ["O", "4h", 0.2595, 0, 0.5], ["O", "4i", 0, 0.2559, 0]], "relaxed_in": "r²SCAN", "starting_structure": "a calculated one from the Alexandria database"}, "values": {"host_band_gap_eV": 3.4, "p_type_limit_above_valence_band_eV": 0.26, "n_type_limit_below_conduction_band_eV": -0.33, "growth_for_these_limits": "the best for each doping"}, "ground_state": {"method": "r²SCAN", "program": "our DFT code", "energy_above_hull_meV_per_atom": 24, "magnetic_order": "none"}, "notes_on_the_results": {"notes": ["Aligned by the mean electrostatic potential, HSE06's valence-band top lies 0.73 eV below r²SCAN's, and its conduction-band bottom 0.31 eV above r²SCAN's, whose gap is 2.36 eV with the supercell's settings. The chemical potentials are bounded by the crystal's competing phases, calculated in our DFT code with r²SCAN at 0 K, and by O₂ at 1000 K and 1 bar, with free energies from CODATA and the NIST-JANAF tables. Any lower form of its own formula is ignored. These energies put the crystal 24 meV per atom above its competing phases of other formulas, which is within the functional's error, so it is taken as level with them, which narrows the chemical potentials' range or fixes them.", "p-type limit: 0.26 eV, counted from the valence-band top into the gap. With the Fermi level there, the O vacancy (2+) costs nothing. This is with chemical potentials, counted from the elements at 0 K, of −4.42 eV for Ba, −4.85 eV for Sr and −1.10 eV for O, in equilibrium with O₂ gas at 1000 K and 1 bar, solid BaO from the Materials Project and solid SrO from the Materials Project.", "In that growth, with the Fermi level at the valence-band top, the formation energies, in the order in which the donors would pin it, are −0.52 eV for the O vacancy (2+), 1.68 eV for Ba on O (4+), 1.92 eV for Sr on O (4+), 2.09 eV for interstitial Sr (2+), 4.02 eV for Sr on O (3+, spin 1/2), 4.05 eV for Ba on O (3+, spin 1/2), 3.05 eV for interstitial Ba (2+), 1.88 eV for the O vacancy (+, spin 1/2), 3.32 eV for O on Sr (+, spin 1/2), 7.18 eV for Sr on O (2+) and 9.10 eV for Ba on O (2+). Around the O vacancy (2+), its nearest Sr (at first 2.66 Å away) moves about 0.3 Å outwards, and its 5 nearest Ba (at first 2.73 to 2.79 Å away) move about 0.15 Å outwards.", "n-type limit: −0.33 eV, counted from the conduction-band bottom into the gap, and so inside the band. Only with the Fermi level there would the Ba vacancy (2−) cost nothing. In a gap this wide, the error in that edge leaves it open whether n-type doping is hindered. This is with chemical potentials, counted from the elements at 0 K, of −0.06 eV for Ba, −0.49 eV for Sr and −5.46 eV for O, in equilibrium with solid BaO from the Materials Project, solid SrO from the Materials Project and solid Ba₂O from our own calculations. The limit depends on how stable solid Ba₂O really is, for which only a predicted structure was used.", "In that growth, with the Fermi level at the conduction-band bottom, the formation energies, in the order in which the acceptors would pin it, are 0.67 eV for the Ba vacancy (2−), 1.35 eV for the Sr vacancy (2−), 3.50 eV for O on Ba (4−), 3.95 eV for O on Sr (4−), 2.54 eV for interstitial O (2−), 4.87 eV for O on Ba (3−, spin 1/2), 5.64 eV for O on Sr (3−, spin 1/2), 7.96 eV for Sr on O (3−, spin 1/2), 5.67 eV for O on Ba (2−), 5.95 eV for Ba on O (2−), 6.52 eV for O on Sr (2−), 7.33 eV for Sr on O (2−), 3.98 eV for the Sr vacancy (−, spin 1/2), 4.33 eV for interstitial O (−, spin 1/2), 6.03 eV for Ba on O (−, spin 1/2), 7.25 eV for Sr on O (−, spin 1/2) and 9.09 eV for O on Sr (−, spin 1/2). Where a defect costs more at a greater charge, by these energies it never takes that charge with the Fermi level in the gap. Around the Ba vacancy (2−), its 6 nearest O (at first 2.78 Å away) move about 0.25 Å outwards.", "HSE06 often falls short in a gap this wide. DD-RSH-CAM, a hybrid whose exact exchange follows the crystal's screening in r²SCAN, puts the band edges 4.7 eV apart, by our DFT code and without spin–orbit coupling. In oxides that is often 0.5 eV or more too wide. With its edges in place of HSE06's, the same defects would give a p-type limit of 1.16 eV and an n-type limit of 0.09 eV. In our tests on four oxides and nitrides, published n-type limits lay within about 0.2 eV of DD-RSH-CAM's, and three p-type ones between the two hybrids'.", "O on Ba (2+), O on Ba (+) and O on Sr (2+) are left out, since each doesn't hold that charge here, and takes electrons from the valence band or from distant atoms. Ba on O (4−), Ba on O (3−) and Sr on O (4−) are left out, since each doesn't hold that charge here, and gives electrons to the conduction band or to distant atoms. Whether a defect holds a charge was tested only in PBEsol or r²SCAN, so a state that is left out might be held with the Fermi level between r²SCAN's band edge and HSE06's. Both limits lie beyond r²SCAN's own band edges, so such a state could pin the Fermi level sooner. A hole or an electron in a wide orbital that is made of a band's own states is taken to move with that band's edge from r²SCAN to HSE06. The formation energies above include that change, which is 0.62 eV for Ba on O (2+)."]}, "run_times": {"this_property": ["Our DFT code, r²SCAN single point (8 atoms, 54 k-points): 5 s on 4 vCPUs (AMD EPYC).", "Our DFT code, HSE06 single point with band energies (8 atoms, 54 k-points, bands at 1 k-point): 27 s on 16 vCPUs (AMD EPYC).", "Our DFT code, r²SCAN single point with band energies (8 atoms, 128 k-points, bands at 4 k-points): 7 s on 4 vCPUs (AMD EPYC).", "Our DFT code, r²SCAN DFPT Γ-point phonons, permittivity and Born charges with their ground state (8 atoms, 96 k-points, further k-points of its own for the field's response): 20 s on 16 vCPUs (AMD EPYC).", "pydefect, finite-size charge corrections, 106 runs: 1 to 3 s each on 4 vCPUs, summing to 3.8 min.", "Our DFT code, r²SCAN DFPT permittivity and Born charges with their ground state (8 atoms, 96 k-points, further k-points of its own for the field's response): 14 s on 16 vCPUs (AMD EPYC).", "Our DFT code, RPA@r²SCAN dielectric matrix at one q-point with its ground state (8 atoms, 2 k-points, 676 empty bands, 150 eV screening cutoff): 8 s on 16 vCPUs (AMD EPYC).", "Our DFT code, DD-RSH-CAM single point (8 atoms, 54 k-points): 26 s on 16 vCPUs (AMD EPYC).", "Our DFT code, DD-RSH-CAM's screened stand-in single point with band energies (8 atoms, 54 k-points, bands at 1 k-point): 34 s on 16 vCPUs (AMD EPYC).", "Its runs, timed or not, include those on the perfect crystal, and any on an element, but not those behind its hull of competing phases."]}}